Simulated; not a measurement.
{"formula": "Fe3AlSi2", "space_group": "P4/mmm", "property": "surface energy and work function", "of": {"face": "(1 0 0)", "terminations": ["3 Fe, with AlSi2 at 1.38 Å beneath it as cut", "AlSi2, with 3 Fe at 1.38 Å beneath it as cut"]}, "method": {"name": "r²SCAN on a slab", "program": "dft", "known_error": "In our r²SCAN tests, work functions were 0.2 eV too low on average and up to 0.7 (37 faces of 16 crystals), and five elements' mean surface energies within 21% of measurement; compounds' are untested."}, "notes": ["The slab has no spin, so any moment that Fe would take up at the face is left out.", "The surface stress is rough: in our test on one face of a metal, it went from 0.8 to 1.9 N/m with the mesh and the thickness.", "The cut breaks 34.9 Fe–Si (2.33 to 2.39 Å), 17.4 Fe–Al (2.46 Å), 13.1 Fe–Fe (2.76 Å) and 4.4 Al–Al (2.76 Å) bonds per nm², for the two new faces together.", "The slab's two sides differ, so its energy and stress are their means, and any pair of numbers is in the order of the terminations.", "The slab is bare and stoichiometric. A learned potential (PET-OMat) chose its cut and starting positions, from which r²SCAN relaxed it, with its middle held. A reconstruction may have been missed, and no other thickness was tried.", "The remaining notes are on the crystal's structure and ground state.", "r²SCAN puts the magnetic metals Cr, Fe and Co too low in energy beside many of their compounds, so one that has been made can seem unstable, most of all where that element is among its competing phases."], "values": {"mean_surface_energy_J_per_m2": 3.47, "work_function_eV": [4.44, 4.22], "mean_tensile_surface_stress_averaged_over_directions_N_per_m": 2.4, "outer_atoms_move_out_from_slab_middle_A": [{"Fe": {"least": -0.18, "greatest": 0.01}}, {"Al": -0.01, "Si": -0.01}]}, "structure": {"cell": {"a": 2.758, "c": 8.311}, "sites": [["Fe", "1a", 0, 0, 0], ["Fe", "2g", 0, 0, 0.32], ["Al", "1d", 0.5, 0.5, 0.5], ["Si", "2h", 0.5, 0.5, 0.1671]], "relaxed_in": "r²SCAN", "starting_structure": "a calculated one from the Open Quantum Materials Database", "slab": {"atoms": 30, "thickness_A": 13.8, "surface_cell": {"a": 2.76, "b": 8.31, "gamma": 90.0}}}, "ground_state": {"method": "r²SCAN", "program": "dft", "energy_above_hull_meV_per_atom": 18, "magnetic_order": "none"}, "notes_on_the_results": {"notes": ["Another cut of this face gives 3.12 J/m².", "Another cut of this face gives 3.42 J/m²."]}, "run_times": {"this_property": ["The learned potential PET-OMat, first guess at the structure, which DFT may not use (6 atoms): 10 s on 4 vCPUs (AMD EPYC).", "The learned potential PET-OMat, screening and relaxations of candidate slabs, 4 runs (at most 112 atoms): from 27 s (1 face) to 5.3 min (14 faces) on 16 vCPUs, summing to 7.5 min.", "r²SCAN relaxation in a fixed cell, 6 runs (cell with vacuum): from 20 s (12 atoms, 196 k-points, 5 steps) to 2.1 min (60 atoms, 42 k-points, 8 steps) on 16 vCPUs, summing to 6.1 min.", "r²SCAN single point, 8 runs: from 9 s (12 atoms, 1,568 k-points) to 1.9 min (60 atoms, 80 k-points, cell with vacuum) on 16 vCPUs (AMD EPYC), summing to 6.7 min.", "r²SCAN single point, 3 runs: from 15 s (6 atoms, 3,200 k-points) to 30 s (12 atoms, 400 k-points, cell with vacuum) on 4 vCPUs (AMD EPYC), summing to 68 s.", "r²SCAN single point (6 atoms, 3,400 k-points): 41 s on 4 vCPUs (Intel Xeon 6975P-C).", "Together these used 5.5 vCPU-hours.", "These runs were for 6 cuts of its faces together."]}}